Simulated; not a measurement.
{"formula": "KLi6RuO6", "space_group": "R-3m", "property": "Bader charges", "method": {"name": "r²SCAN, with Bader's analysis of the density", "program": "our DFT code", "known_error": "In our tests on over 100 crystals, our DFT code's and VASP's mean charges of an element differed by 0.01 e in the median, and by about 0.3 e at most, in perchlorates, where our DFT code's match a calculation with all the electrons."}, "notes": ["A Bader charge is not an oxidation state: in a salt it's usually smaller, and in an alloy it also counts how the atoms share the space.", "Our own script averages the atoms' charges, and gives any maximum of the density on a bond between two like atoms of a non-metal or metalloid to those atoms.", "The remaining notes are on the crystal's structure and ground state.", "r²SCAN can choose the wrong magnetic order, or give one to a crystal that really has none."], "caution": "The crystal's structure or ground state is in some doubt; see the notes after the results.", "values": {"mean_charges_e": {"K": 0.8, "Li": 0.88, "Ru": 2.11, "O": -1.36}, "mean_basin_volumes_Å3": {"K": 17.4, "Li": 2.8, "Ru": 10.1, "O": 15.2}}, "structure": {"cell": {"a": 8.136, "c": 7.091}, "sites": [["K", "3a", 0, 0, 0], ["Li", "18g", 0.3395, 0, 0.5], ["Ru", "3b", 0, 0, 0.5], ["O", "18h", 0.1172, 0.8828, 0.6555]], "relaxed_in": "r²SCAN", "starting_structure": "a calculated one from the Open Quantum Materials Database"}, "ground_state": {"method": "r²SCAN", "program": "our DFT code", "energy_above_hull_meV_per_atom": 0, "magnetic_order": "antiferromagnetic"}, "notes_on_the_results": {"notes": ["The remaining notes are on the crystal's structure and ground state.", "Without a U, the gap in r²SCAN of a compound with moments on an open d shell can be several times too narrow.", "The ground state leaves out spin–orbit coupling, which is strong on Ru, and can change or remove the moments, and with them the order and any gap."]}, "run_times": {"this_property": ["Our DFT code, r²SCAN single point with Bader charges (28 atoms, 175 k-points, spin-polarised): 21 s on 16 vCPUs (Intel Xeon)."]}}